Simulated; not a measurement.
{"formula": "PrMn4Al8", "space_group": "I4/mmm", "property": "altermagnetism and spin splitting", "method": {"name": "r²SCAN", "program": "our DFT code", "known_error": "Its classing of a given order agreed with a second analysis for all 137 antiferromagnets in our tests, so it is as sure as the calculated order and structure."}, "notes": ["The class leaves out the moments of the 4f electrons that are held in the core, and so holds only while those have no order of their own.", "The remaining notes are on the crystal's structure and ground state.", "Pr is calculated as trivalent, with its 4f electrons held in the core, so their moment and levels are left out. Its PAW file is pslibrary's, regenerated with an added f projector that was set by agreement with VASP.", "A non-collinear magnetic order, of which none was calculated, may be lower.", "r²SCAN can give a metal moments that are too large, or that the real one lacks, and can choose the wrong order."], "caution": "The crystal's structure or ground state is in some doubt; see the notes after the results.", "values": {"is_altermagnet_without_4f_moments": false, "largest_spin_moment_within_a_sphere_without_4f_moments_μB": 2.89, "best_other_order_less_best_altermagnet_meV_per_magnetic_atom": -56}, "structure": {"cell": {"a": 8.999, "c": 5.128}, "sites": [["Pr", "2a", 0, 0, 0], ["Mn", "8f", 0.25, 0.25, 0.25], ["Al", "8i", 0.345, 0, 0], ["Al", "8j", 0.2753, 0.5, 0]], "relaxed_in": "r²SCAN", "starting_structure": "a calculated one from the Materials Project"}, "ground_state": {"method": "r²SCAN", "program": "our DFT code", "energy_above_hull_meV_per_atom": 14, "magnetic_order_without_4f_moments": "antiferromagnetic"}, "notes_on_the_results": {"notes": ["In the calculated order, spins are opposed in all of the Mn–Mn pairs at 2.56 Å. The real crystal's pattern can be another.", "It isn't an altermagnet, since a translation takes one spin's atoms to the other's, which makes the two spins' bands the same at every k-point. Of the orders that were searched, the best altermagnet lies 56 meV per Mn higher. That compares the best order of each sort on the structure and k-points of the search's rougher runs, and so leaves out what each gains by relaxing.", "The remaining notes are on the crystal's structure and ground state.", "Against the structure on which the magnetic orders were first compared, the lowest one's relaxation strains the crystal by up to 2.0% and shifts atoms by up to 0.04 Å."]}}